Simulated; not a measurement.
{"formula": "ScAgAl", "space_group": "P-6m2", "property": "relaxed structure and formation energy", "method": {"name": "r²SCAN", "program": "dft", "known_error": "On alloys and other crystals with few anions or none in our tests, it missed measured formation enthalpies by 0.05 eV per atom and volumes by 1.5% on average. Its competing phases and elements may have used one too. Put on one zero, their energies agreed within 0.13 meV per atom in nine of ten, but about one magnetic run in fifty ended in another state."}, "notes": ["A learned potential took the relaxation's first steps, and DFT finished it. No distortion of lower symmetry was looked for, except any that an order of spins or orbitals brings, so the crystal may be unstable against one.", "The hull is built from a list of measured and predicted phases of these elements, in the same method. Most of those were relaxed by a learned potential and then loosely by DFT, which in a few left the potential's cell as it was.", "In our tests the cohesive energies of 22 transition metals missed by 0.4 eV per atom on average, and a compound carries its elements' errors in proportion.", "The states at the Fermi level are averaged over about 0.1 eV.", "The formation energy is relative to hcp Sc (ferromagnetic in r²SCAN, unlike the real metal; the moments lower it by about 40 meV per atom), fcc Ag and fcc Al."], "caution": "Some of these results are doubtful; see the notes after them.", "structure": {"cell": {"a": 4.52, "c": 3.183}, "sites": [["Sc", "1a", 0, 0, 0], ["Ag", "1d", "1/3", "2/3", 0.5], ["Al", "1f", "2/3", "1/3", 0.5]], "relaxed_in": "r²SCAN", "before_relaxation": {"source": "a calculated one from the Alexandria database", "space_group": "P-6m2", "cell": {"a": 4.572, "c": 3.147}, "sites": [["Sc", "1a", 0, 0, 0], ["Ag", "1d", "1/3", "2/3", 0.5], ["Al", "1f", "2/3", "1/3", 0.5]]}}, "values": {"formation_energy_eV_per_atom": -0.391, "energy_above_hull_meV_per_atom": 23, "cohesive_energy_eV_per_atom": 3.89, "band_gap_eV": 0.0, "states_at_fermi_level_per_eV_per_atom": 0.63, "unenhanced_sommerfeld_coefficient_mJ_per_K2_per_mol_of_atoms": 1.49, "density_g_per_cm3": 5.3, "volume_Å3_per_atom": 18.78, "magnetic_order": "ferromagnetic", "kind_of_order_is_decided_in_this_method": true, "net_moment_μB_per_formula_unit": 0.26, "dimensions_of_bonding": 3, "is_polar": false, "nearest_neighbours_Å": {"Ag–Al": 2.61, "Sc–Ag": 3.06}, "neighbours": {"Sc": "6 Ag at 3.06 Å, 6 Al at 3.06 Å and 2 Sc at 3.18 Å", "Ag": "3 Al at 2.61 Å, 6 Sc at 3.06 Å and 2 Ag at 3.18 Å", "Al": "3 Ag at 2.61 Å, 6 Sc at 3.06 Å and 2 Al at 3.18 Å"}, "lowest_mixture_of_other_formulas": [{"formula": "Sc2AgAl3", "space_group": "P6_3/mmc", "share_of_atoms": 0.667, "formation_energy_eV_per_atom": -0.475, "structure_is_from": "our own calculations"}, {"formula": "ScAg2", "space_group": "I4/mmm", "share_of_atoms": 0.333, "formation_energy_eV_per_atom": -0.292, "structure_is_from": "the Materials Project"}], "energy_above_that_mixture_meV_per_atom": 23}, "notes_on_the_results": {"notes": ["Learned potentials relaxed some other structures of this formula and put them higher, and DFT didn't calculate them, so one may still be lower. The nearest is in space group P-62m, and is estimated to lie about 15 meV per atom higher.", "The relaxed crystal is itself among the listed phases, one from Alexandria.", "DFT often gives a metal weak moments that the real one lacks, so this one's may not be real."]}, "run_times": {"relaxation_and_ground_state": ["The learned potential PET-MAD, first guess at the structure, which DFT may not use (3 atoms): 11 s on 4 vCPUs (Intel Xeon).", "r²SCAN single point, 7 runs: from 7 s (3 atoms, 704 k-points, light settings) to 44 s (6 atoms, 352 k-points, spin-polarised, light settings) on 4 vCPUs (AMD EPYC), summing to 2.5 min.", "r²SCAN relaxation (3 atoms, 972 k-points, spin-polarised, 5 steps): 18 s on 4 vCPUs (AMD EPYC).", "r²SCAN relaxation, 2 runs (3 atoms, 4,725 k-points): 11 s (6 steps) and 18 s (spin-polarised, 4 steps) on 16 vCPUs (AMD EPYC).", "r²SCAN single point with band energies (3 atoms, 4,725 k-points, bands at 317 k-points, spin-polarised): 28 s on 4 vCPUs (AMD EPYC).", "Together these used 21 vCPU-minutes."]}}